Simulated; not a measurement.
{"formula": "SnTa2O6", "space_group": "C2/m", "property": "elastic stiffness", "method": {"name": "r²SCAN, from the stresses under strains of about 1% with the atoms relaxed, at 0 K", "program": "dft", "known_error": "In our tests of r²SCAN on semiconductors and insulators without moments, the bulk modulus was typically 6% from the measured one (167 crystals), and the shear modulus 4%, mostly too high (57)."}, "notes": ["The constants are the independent ones, in Voigt's notation, with x along a and y in the plane of a and b.", "The first three moduli are a polycrystal's, as Hill's means of Reuss's and Voigt's bounds, and they give the sound speeds and the Debye temperature. The hydrostatic bulk modulus is a single crystal's, in the limit of zero pressure. The minimum conductivity is Cahill's estimate of what vibrations alone would carry in the same solid fully disordered, at high temperature, and isn't the crystal's.", "An elastically stable crystal can still have unstable vibrations.", "The values leave out spin–orbit coupling.", "The remaining notes are on the crystal's structure and ground state.", "The gap in r²SCAN is typically 20 to 30% too narrow, by our tests."], "values": {"bulk_modulus_GPa": 101, "shear_modulus_GPa": 47.0, "young_modulus_GPa": 122, "poisson_ratio": 0.3, "elastically_stable": true, "elastic_constants_GPa": {"C11": 156, "C12": 84.9, "C13": 72.8, "C22": 266, "C23": 51.3, "C33": 124, "C44": 40.4, "C55": 53.9, "C66": 46.9, "C15": 24.8, "C25": 10.7, "C35": 7.2, "C46": 12.0}, "density_g_per_cm3": 7.35, "hydrostatic_bulk_modulus_GPa": 94.5, "bulk_modulus_bounds_GPa": [94.5, 107], "shear_modulus_bounds_GPa": [43.3, 50.7], "universal_anisotropy_index": 0.99, "bulk_over_shear_modulus": 2.14, "young_moduli_along_x_y_z_GPa": [94.7, 218, 89.4], "linear_compressibilities_along_x_y_z_per_TPa": [3.27, 1.75, 5.56], "longitudinal_sound_speed_km_per_s": 4.72, "transverse_sound_speed_km_per_s": 2.53, "mean_sound_speed_km_per_s": 2.83, "debye_temperature_K": 345, "minimum_lattice_thermal_conductivity_W_per_m_K": 0.92}, "structure": {"cell": {"a": 9.992, "b": 3.847, "c": 7.475, "beta": 114.89}, "sites": [["Sn", "2a", 0, 0, 0], ["Ta", "4i", 0.1765, 0, 0.6187], ["O", "4i", 0.0126, 0, 0.6768], ["O", "4i", 0.3002, 0, 0.4361], ["O", "4i", 0.3273, 0, 0.8654]], "relaxed_in": "r²SCAN", "starting_structure": "a calculated one from the Open Quantum Materials Database"}, "ground_state": {"method": "r²SCAN", "program": "dft", "energy_above_hull_meV_per_atom": 108, "magnetic_order": "none"}, "notes_on_the_results": {"notes": ["The remaining notes are on the crystal's structure and ground state.", "The crystal lies 108 meV per atom above another structure of this formula, one from the Materials Project in space group C2/c."]}, "run_times": {"this_property": ["r²SCAN relaxation in a fixed cell for the elastic constants, 9 runs (9 atoms, 144 k-points): from 8 s (1 step) to 15 s (5 steps) on 16 vCPUs (AMD EPYC), summing to 1.7 min."]}}